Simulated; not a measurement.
{"material": "amorphous ScTaO₄ on 4H-SiC", "family": "amorphous insulators on GaN and silicon carbide", "design": {"channel": "4H-SiC", "host": "Sc", "guest": "Ta", "share": 0.5, "nitrogen": 0}, "what": "one periodic stack of amorphous ScTaO₄ and 4H-SiC(0001), with two interfaces", "formula": "Sc16Ta16C120H24O76Si120", "method": "Quenched from the melt with the learned potential PET-MAD, and partly relaxed in r²SCAN with the channel's inner planes held. The barriers use this stack's line-up, HSE06 edges for the channel, and dielectric-dependent PBE0 edges for the vibrating glass. The channel is two mirrored halves, whose backs are capped with hydrogen and face each other across a gap.", "check_against_measurements": {"summary": "Barriers for holes were compared with 18 photoemission values from three groups, mostly of simple oxides on GaN. A change of insulator within one group's values was 0.63 eV off, against 1.03 eV for predicting no change, but among the metal oxides alone it was hardly better than predicting no change. Barriers for electrons failed the same check (1.6 eV off, no better than no change), and oxynitrides, the interface's own dipole and the other properties are unchecked.", "properties": {"barrier for holes": {"bar": "missed, with an error in a change of 0.63 eV, where 0.5 was allowed and predicting no change gives 1.03", "least_change_taken_as_resolved": "0.65 eV"}}, "failed": {"barrier for electrons": "an error in a change of 1.63 eV, against a bar of 0.50 and 1.60 for predicting no change"}}, "known_limit": "Against 12 measured cases on GaN and SiC, ten of this method's conduction edges were within about 0.8 eV, as often high as low. MgO's was about 3 eV too low, and that of an oxide of Al and Ti 1.5 eV too high. So a change in the barrier for electrons between insulators was no better than predicting none.", "caveats": ["By our own rule, a cell is partly crystallised if its cations' strongest Bragg peak is over half a perfect crystal's. Glassy ones have 0.15 to 0.4 of it, and some lie between.", "The hybrid's gaps of these glasses can miss those of real films by about 2 eV either way. Silica's is 9.9 eV against a measured 8.9 (Afanas'ev and Stesmans, 2000), and MgO's barriers on GaN are 2.3 eV for holes and 0.1 for electrons, against a measured 1.2 and 2.8 (Supardan and colleagues, 2019)."], "quench_ps": 13.8, "partly_crystallised": false, "strongest_bragg_peak_of_the_cations": 0.262, "barriers_ev": {"electrons": 0.505, "holes": 2.1}, "r2scan_gap_at_one_k_point_ev": 2.513, "largest_force_left_ev_angstrom": 0.061, "structure_from_learned_potential": {"lattice_angstrom": [[9.228, 5.328, 0.0], [-9.228, 5.328, 0.0], [0.0, 0.0, 46.953]], "sites_fractional": [["Si", 0.0024, 0.501, 0.5829], ["Si", 0.1727, 0.8349, 0.5841], ["Si", 0.0031, 0.9996, 0.5846], ["Si", 0.1649, 0.3361, 0.5836], ["Si", 0.3413, 0.667, 0.5854], ["Si", 0.3338, 0.1693, 0.5826], ["Si", 0.4968, 0.4974, 0.5833], ["Si", 0.6721, 0.8348, 0.5839], ["Si", 0.5019, 0.0032, 0.5843], ["Si", 0.6702, 0.3367, 0.5852], ["Si", 0.8359, 0.6635, 0.5837], ["Si", 0.8367, 0.1681, 0.5842], ["C", 0.1729, 0.6681, 0.5714], ["C", 0.3361, 0.0024, 0.57], ["C", 0.1673, 0.1688, 0.5706], ["C", 0.333, 0.5003, 0.5699], ["C", 0.5043, 0.8364, 0.5714], ["C", 0.5028, 0.334, 0.5707], ["C", 0.668, 0.6663, 0.5708], ["C", 0.8361, 0.0011, 0.5708], ["C", 0.6691, 0.1687, 0.5714], ["C", 0.8347, 0.4987, 0.5697], ["C", 0.0034, 0.8326, 0.5711], ["C", 0.9989, 0.3331, 0.5696], ["Si", 0.1681, 0.6669, 0.5306], ["Si", 0.3338, 0.0003, 0.53], ["Si", 0.1665, 0.1671, 0.5302], ["Si", 0.3329, 0.5002, 0.5301], ["Si", 0.5006, 0.8338, 0.5306], ["Si", 0.5007, 0.3335, 0.5302], ["Si", 0.6669, 0.6667, 0.5303], ["Si", 0.8336, 0.0002, 0.5303], ["Si", 0.6672, 0.1673, 0.5306], ["Si", 0.8332, 0.4993, 0.53], ["Si", 0.0006, 0.8331, 0.5305], ["Si", 0.9994, 0.333, 0.5299], ["C", 0.1667, 0.5, 0.5167], ["C", 0.3333, 0.8333, 0.5167], ["C", 0.1667, 1.0, 0.5167], ["C", 0.3333, 0.3333, 0.5167], ["C", 0.5, 0.6667, 0.5167], ["C", 0.5, 0.1667, 0.5167], ["C", 0.6667, 0.5, 0.5167], ["C", 0.8333, 0.8333, 0.5167], ["C", 0.6667, 1.0, 0.5167], ["C", 0.8333, 0.3333, 0.5167], ["C", 0.0, 0.6667, 0.5167], ["C", 0.0, 0.1667, 0.5167], ["Si", 0.1667, 0.5, 0.4764], ["Si", 0.3333, 0.8333, 0.4764], ["Si", 0.1667, 1.0, 0.4764], ["Si", 0.3333, 0.3333, 0.4764], ["Si", 0.5, 0.6667, 0.4764], ["Si", 0.5, 0.1667, 0.4764], ["Si", 0.6667, 0.5, 0.4764], ["Si", 0.8333, 0.8333, 0.4764], ["Si", 0.6667, 1.0, 0.4764], ["Si", 0.8333, 0.3333, 0.4764], ["Si", 0.0, 0.6667, 0.4764], ["Si", 0.0, 0.1667, 0.4764], ["C", 0.1667, 0.6667, 0.463], ["C", 0.3333, 0.0, 0.463], ["C", 0.1667, 0.1667, 0.463], ["C", 0.3333, 0.5, 0.463], ["C", 0.5, 0.8333, 0.463], ["C", 0.5, 0.3333, 0.463], ["C", 0.6667, 0.6667, 0.463], ["C", 0.8333, 0.0, 0.463], ["C", 0.6667, 0.1667, 0.463], ["C", 0.8333, 0.5, 0.463], ["C", 0.0, 0.8333, 0.463], ["C", 0.0, 0.3333, 0.463], ["Si", 0.1667, 0.6667, 0.4228], ["Si", 0.3333, 0.0, 0.4228], ["Si", 0.1667, 0.1667, 0.4228], ["Si", 0.3333, 0.5, 0.4228], ["Si", 0.5, 0.8333, 0.4228], ["Si", 0.5, 0.3333, 0.4228], ["Si", 0.6667, 0.6667, 0.4228], ["Si", 0.8333, 0.0, 0.4228], ["Si", 0.6667, 0.1667, 0.4228], ["Si", 0.8333, 0.5, 0.4228], ["Si", 0.0, 0.8333, 0.4228], ["Si", 0.0, 0.3333, 0.4228], ["C", 1.0, 0.5, 0.4095], ["C", 0.1667, 0.8333, 0.4095], ["C", 0.0, 0.0, 0.4095], ["C", 0.1667, 0.3333, 0.4095], ["C", 0.3333, 0.6667, 0.4095], ["C", 0.3333, 0.1667, 0.4095], ["C", 0.5, 0.5, 0.4095], ["C", 0.6667, 0.8333, 0.4095], ["C", 0.5, 1.0, 0.4095], ["C", 0.6667, 0.3333, 0.4095], ["C", 0.8333, 0.6667, 0.4095], ["C", 0.8333, 0.1667, 0.4095], ["Si", 1.0, 0.5, 0.3691], ["Si", 0.1667, 0.8333, 0.3691], ["Si", 0.0, 0.0, 0.3691], ["Si", 0.1667, 0.3333, 0.3691], ["Si", 0.3333, 0.6667, 0.3691], ["Si", 0.3333, 0.1667, 0.3691], ["Si", 0.5, 0.5, 0.3691], ["Si", 0.6667, 0.8333, 0.3691], ["Si", 0.5, 1.0, 0.3691], ["Si", 0.6667, 0.3333, 0.3691], ["Si", 0.8333, 0.6667, 0.3691], ["Si", 0.8333, 0.1667, 0.3691], ["C", 0.1667, 0.6667, 0.3557], ["C", 0.3333, 0.0, 0.3557], ["C", 0.1667, 0.1667, 0.3557], ["C", 0.3333, 0.5, 0.3557], ["C", 0.5, 0.8333, 0.3557], ["C", 0.5, 0.3333, 0.3557], ["C", 0.6667, 0.6667, 0.3557], ["C", 0.8333, 0.0, 0.3557], ["C", 0.6667, 0.1667, 0.3557], ["C", 0.8333, 0.5, 0.3557], ["C", 0.0, 0.8333, 0.3557], ["C", 0.0, 0.3333, 0.3557], ["H", 0.1667, 0.6667, 0.3329], ["H", 0.3333, 0.0, 0.3329], ["H", 0.1667, 0.1667, 0.3329], ["H", 0.3333, 0.5, 0.3329], ["H", 0.5, 0.8333, 0.3329], ["H", 0.5, 0.3333, 0.3329], ["H", 0.6667, 0.6667, 0.3329], ["H", 0.8333, 0.0, 0.3329], ["H", 0.6667, 0.1667, 0.3329], ["H", 0.8333, 0.5, 0.3329], ["H", 0.0, 0.8333, 0.3329], ["H", 0.0, 0.3333, 0.3329], ["Si", 0.9973, 0.5001, 0.9988], ["Si", 0.165, 0.8347, 0.9998], ["Si", 0.001, 0.0022, 0.9989], ["Si", 0.1645, 0.3349, 0.9996], ["Si", 0.3328, 0.6695, 0.998], ["Si", 0.3285, 0.1689, 0.9999], ["Si", 0.5004, 0.5031, 0.0012], ["Si", 0.6633, 0.8351, 0.9995], ["Si", 0.4985, 0.999, 1.0], ["Si", 0.6663, 0.333, 0.001], ["Si", 0.8374, 0.6703, 0.0005], ["Si", 0.8313, 0.1684, 0.0006], ["C", 0.1654, 0.6673, 0.0123], ["C", 0.3326, 0.002, 0.0124], ["C", 0.1638, 0.1677, 0.0136], ["C", 0.3324, 0.5026, 0.0127], ["C", 0.4979, 0.834, 0.0134], ["C", 0.4988, 0.3337, 0.0133], ["C", 0.669, 0.6702, 0.0132], ["C", 0.8332, 0.001, 0.0123], ["C", 0.6639, 0.1662, 0.0139], ["C", 0.8317, 0.5012, 0.0133], ["C", 0.0003, 0.8364, 0.0136], ["C", 0.9983, 0.3348, 0.0131], ["Si", 0.1666, 0.6666, 0.0529], ["Si", 0.3332, 0.0002, 0.0532], ["Si", 0.1659, 0.1666, 0.0535], ["Si", 0.3329, 0.5007, 0.0532], ["Si", 0.4994, 0.8333, 0.0534], ["Si", 0.4996, 0.3332, 0.0537], ["Si", 0.6673, 0.6676, 0.0536], ["Si", 0.8336, 0.0002, 0.0531], ["Si", 0.666, 0.1664, 0.0539], ["Si", 0.8332, 0.5003, 0.0536], ["Si", 0.0001, 0.834, 0.0536], ["Si", 0.9998, 0.3337, 0.0533], ["C", 0.1667, 0.5, 0.0669], ["C", 0.3333, 0.8333, 0.0669], ["C", 0.1667, 1.0, 0.0669], ["C", 0.3333, 0.3333, 0.0669], ["C", 0.5, 0.6667, 0.0669], ["C", 0.5, 0.1667, 0.0669], ["C", 0.6667, 0.5, 0.0669], ["C", 0.8333, 0.8333, 0.0669], ["C", 0.6667, 1.0, 0.0669], ["C", 0.8333, 0.3333, 0.0669], ["C", 0.0, 0.6667, 0.0669], ["C", 0.0, 0.1667, 0.0669], ["Si", 0.1667, 0.5, 0.1072], ["Si", 0.3333, 0.8333, 0.1072], ["Si", 0.1667, 1.0, 0.1072], ["Si", 0.3333, 0.3333, 0.1072], ["Si", 0.5, 0.6667, 0.1072], ["Si", 0.5, 0.1667, 0.1072], ["Si", 0.6667, 0.5, 0.1072], ["Si", 0.8333, 0.8333, 0.1072], ["Si", 0.6667, 1.0, 0.1072], ["Si", 0.8333, 0.3333, 0.1072], ["Si", 0.0, 0.6667, 0.1072], ["Si", 0.0, 0.1667, 0.1072], ["C", 0.1667, 0.6667, 0.1207], ["C", 0.3333, 0.0, 0.1207], ["C", 0.1667, 0.1667, 0.1207], ["C", 0.3333, 0.5, 0.1207], ["C", 0.5, 0.8333, 0.1207], ["C", 0.5, 0.3333, 0.1207], ["C", 0.6667, 0.6667, 0.1207], ["C", 0.8333, 0.0, 0.1207], ["C", 0.6667, 0.1667, 0.1207], ["C", 0.8333, 0.5, 0.1207], ["C", 0.0, 0.8333, 0.1207], ["C", 0.0, 0.3333, 0.1207], ["Si", 0.1667, 0.6667, 0.1609], ["Si", 0.3333, 0.0, 0.1609], ["Si", 0.1667, 0.1667, 0.1609], ["Si", 0.3333, 0.5, 0.1609], ["Si", 0.5, 0.8333, 0.1609], ["Si", 0.5, 0.3333, 0.1609], ["Si", 0.6667, 0.6667, 0.1609], ["Si", 0.8333, 0.0, 0.1609], ["Si", 0.6667, 0.1667, 0.1609], ["Si", 0.8333, 0.5, 0.1609], ["Si", 0.0, 0.8333, 0.1609], ["Si", 0.0, 0.3333, 0.1609], ["C", 1.0, 0.5, 0.1742], ["C", 0.1667, 0.8333, 0.1742], ["C", 0.0, 0.0, 0.1742], ["C", 0.1667, 0.3333, 0.1742], ["C", 0.3333, 0.6667, 0.1742], ["C", 0.3333, 0.1667, 0.1742], ["C", 0.5, 0.5, 0.1742], ["C", 0.6667, 0.8333, 0.1742], ["C", 0.5, 1.0, 0.1742], ["C", 0.6667, 0.3333, 0.1742], ["C", 0.8333, 0.6667, 0.1742], ["C", 0.8333, 0.1667, 0.1742], ["Si", 1.0, 0.5, 0.2145], ["Si", 0.1667, 0.8333, 0.2145], ["Si", 0.0, 0.0, 0.2145], ["Si", 0.1667, 0.3333, 0.2145], ["Si", 0.3333, 0.6667, 0.2145], ["Si", 0.3333, 0.1667, 0.2145], ["Si", 0.5, 0.5, 0.2145], ["Si", 0.6667, 0.8333, 0.2145], ["Si", 0.5, 1.0, 0.2145], ["Si", 0.6667, 0.3333, 0.2145], ["Si", 0.8333, 0.6667, 0.2145], ["Si", 0.8333, 0.1667, 0.2145], ["C", 0.1667, 0.6667, 0.2279], ["C", 0.3333, 0.0, 0.2279], ["C", 0.1667, 0.1667, 0.2279], ["C", 0.3333, 0.5, 0.2279], ["C", 0.5, 0.8333, 0.2279], ["C", 0.5, 0.3333, 0.2279], ["C", 0.6667, 0.6667, 0.2279], ["C", 0.8333, 0.0, 0.2279], ["C", 0.6667, 0.1667, 0.2279], ["C", 0.8333, 0.5, 0.2279], ["C", 0.0, 0.8333, 0.2279], ["C", 0.0, 0.3333, 0.2279], ["H", 0.1667, 0.6667, 0.2507], ["H", 0.3333, 0.0, 0.2507], ["H", 0.1667, 0.1667, 0.2507], ["H", 0.3333, 0.5, 0.2507], ["H", 0.5, 0.8333, 0.2507], ["H", 0.5, 0.3333, 0.2507], ["H", 0.6667, 0.6667, 0.2507], ["H", 0.8333, 0.0, 0.2507], ["H", 0.6667, 0.1667, 0.2507], ["H", 0.8333, 0.5, 0.2507], ["H", 0.0, 0.8333, 0.2507], ["H", 0.0, 0.3333, 0.2507], ["O", 0.3273, 0.2888, 0.6878], ["O", 0.5058, 0.1758, 0.9192], ["O", 0.0725, 0.2028, 0.7237], ["Ta", 0.189, 0.3356, 0.6966], ["O", 0.3576, 0.7715, 0.8353], ["O", 0.4818, 0.4939, 0.6176], ["O", 0.0247, 0.2139, 0.6669], ["O", 0.152, 0.8418, 0.9652], ["O", 0.1669, 0.4842, 0.6723], ["O", 0.7871, 0.9729, 0.8697], ["O", 0.77, 0.9891, 0.7375], ["Ta", 0.7772, 0.5122, 0.6505], ["O", 0.2115, 0.8224, 0.7785], ["O", 0.484, 0.1216, 0.6684], ["Ta", 0.8504, 0.3943, 0.7846], ["O", 0.3588, 0.596, 0.7855], ["Sc", 0.8843, 0.0222, 0.6484], ["Sc", 0.6732, 0.6777, 0.943], ["O", 0.3296, 0.1651, 0.6181], ["O", 0.0392, 0.4393, 0.8027], ["O", 0.6565, 0.5938, 0.6578], ["O", 0.5698, 0.1324, 0.729], ["Sc", 0.3593, 0.4977, 0.8832], ["O", 0.0195, 0.6906, 0.9169], ["Ta", 0.0272, 0.376, 0.6458], ["Ta", 0.326, 0.0225, 0.6414], ["O", 0.4834, 0.8291, 0.7482], ["O", 0.8318, 0.2193, 0.7665], ["O", 0.668, 0.4924, 0.9207], ["Ta", 0.6627, 0.1526, 0.9403], ["O", 0.9789, 0.4953, 0.9648], ["O", 0.4292, 0.1989, 0.8665], ["Sc", 0.5775, 0.3972, 0.8819], ["O", 0.8476, 0.8112, 0.9156], ["O", 0.3217, 0.1833, 0.9652], ["Ta", 0.8925, 0.4539, 0.8435], ["O", 0.2581, 0.4297, 0.8443], ["O", 0.6435, 0.6627, 0.7277], ["Ta", 0.2569, 0.7506, 0.868], ["O", 0.6675, 0.0197, 0.9146], ["Sc", 0.4509, 0.7969, 0.9308], ["O", 0.7411, 0.2965, 0.8151], ["Ta", 0.0236, 0.8429, 0.9363], ["O", 0.6501, 0.8257, 0.9649], ["O", 0.1495, 0.2672, 0.787], ["O", 0.5558, 0.7054, 0.912], ["Sc", 0.3823, 0.8149, 0.7911], ["O", 0.7135, 0.0175, 0.671], ["O", 0.201, 0.8531, 0.6188], ["Ta", 0.3346, 0.0511, 0.8921], ["O", 0.9999, 0.9969, 0.6187], ["O", 0.8394, 0.1676, 0.6199], ["Sc", 0.1563, 0.198, 0.9369], ["O", 0.5148, 0.5075, 0.9664], ["O", 0.8921, 0.2815, 0.8597], ["Ta", 0.125, 0.8975, 0.7541], ["O", 0.681, 0.4253, 0.6921], ["O", 0.8106, 0.2978, 0.9149], ["O", 0.4982, 0.0161, 0.6197], ["O", 0.9, 0.5612, 0.8103], ["Sc", 0.709, 0.7694, 0.8827], ["Sc", 0.867, 0.4992, 0.9328], ["Sc", 0.6971, 0.8694, 0.7], ["O", 0.8426, 0.3508, 0.661], ["O", 0.0048, 0.4987, 0.6176], ["O", 0.0123, 0.0008, 0.9634], ["O", 0.3005, 0.641, 0.8949], ["O", 0.5507, 0.0116, 0.7893], ["O", 0.3404, 0.6838, 0.9635], ["O", 0.6632, 0.3226, 0.965], ["Sc", 0.6722, 0.1523, 0.6497], ["O", 0.1988, 0.9751, 0.6713], ["Sc", 0.0113, 0.8231, 0.687], ["O", 0.2109, 0.9056, 0.8654], ["Sc", 0.4451, 0.626, 0.7438], ["O", 0.0748, 0.592, 0.8588], ["O", 0.5129, 0.7202, 0.6778], ["Ta", 0.2117, 0.434, 0.8063], ["O", 0.7876, 0.4721, 0.7549], ["O", 0.8074, 0.1651, 0.966], ["O", 0.3857, 0.9037, 0.8996], ["O", 0.1575, 0.3274, 0.9652], ["Sc", 0.4897, 0.3371, 0.9429], ["Sc", 0.4264, 0.1845, 0.7072], ["O", 0.8522, 0.6819, 0.9644], ["O", 0.0128, 0.1864, 0.9067], ["Ta", 0.5337, 0.6644, 0.6417], ["Ta", 0.8456, 0.1467, 0.8892], ["O", 0.1476, 0.3468, 0.6177], ["O", 0.6759, 0.3435, 0.6205], ["O", 0.6776, 0.8296, 0.6201], ["O", 0.8684, 0.8861, 0.6805], ["O", 0.0206, 0.9737, 0.7705], ["O", 0.9466, 0.639, 0.6684], ["O", 0.5583, 0.5617, 0.8675], ["O", 0.1698, 0.0177, 0.9159], ["O", 0.283, 0.4894, 0.723], ["Ta", 0.6716, 0.4991, 0.7269], ["Ta", 0.6314, 0.0403, 0.753], ["O", 0.9973, 0.7631, 0.7278], ["O", 0.3534, 0.3412, 0.9111], ["O", 0.7753, 0.4765, 0.8682], ["O", 0.2647, 0.0367, 0.7314], ["O", 0.5074, 0.0002, 0.9643], ["Sc", 0.9749, 0.1269, 0.7588], ["O", 0.8347, 0.6402, 0.6177], ["O", 0.3767, 0.6712, 0.6198], ["O", 0.4943, 0.3607, 0.7373]]}, "structure_after_r2scan": {"lattice_angstrom": [[9.228, 5.328, 0.0], [-9.228, 5.328, 0.0], [0.0, 0.0, 46.953]], "sites_fractional": [["Si", 0.0013, 0.4997, 0.583], ["Si", 0.1708, 0.8329, 0.5835], ["Si", 0.0025, 0.9984, 0.5843], ["Si", 0.1647, 0.3344, 0.5831], ["Si", 0.3402, 0.6655, 0.5849], ["Si", 0.3328, 0.1674, 0.5825], ["Si", 0.4954, 0.4948, 0.583], ["Si", 0.6706, 0.8325, 0.5836], ["Si", 0.5014, 0.0017, 0.5837], ["Si", 0.6704, 0.3364, 0.5851], ["Si", 0.8364, 0.6634, 0.5832], ["Si", 0.8354, 0.1662, 0.5841], ["C", 0.1716, 0.6664, 0.5713], ["C", 0.3353, 0.001, 0.5698], ["C", 0.1669, 0.1675, 0.5705], ["C", 0.3324, 0.4987, 0.5696], ["C", 0.5036, 0.8353, 0.5712], ["C", 0.5019, 0.3321, 0.5707], ["C", 0.667, 0.6644, 0.5708], ["C", 0.8351, 0.9994, 0.5708], ["C", 0.6686, 0.1678, 0.5715], ["C", 0.8347, 0.4982, 0.5696], ["C", 0.0029, 0.8322, 0.5706], ["C", 0.9983, 0.3319, 0.5696], ["Si", 0.1678, 0.6664, 0.5305], ["Si", 0.3337, 0.0002, 0.5299], ["Si", 0.1665, 0.1668, 0.5302], ["Si", 0.3327, 0.4998, 0.5299], ["Si", 0.5006, 0.8337, 0.5304], ["Si", 0.5006, 0.3331, 0.5302], ["Si", 0.6666, 0.6662, 0.5303], ["Si", 0.8334, 0.9998, 0.5303], ["Si", 0.6672, 0.1672, 0.5306], ["Si", 0.8332, 0.4991, 0.5299], ["Si", 0.0006, 0.8331, 0.5303], ["Si", 0.9992, 0.3328, 0.5299], ["C", 0.1667, 0.5, 0.5167], ["C", 0.3333, 0.8333, 0.5167], ["C", 0.1667, 1.0, 0.5167], ["C", 0.3333, 0.3333, 0.5167], ["C", 0.5, 0.6667, 0.5167], ["C", 0.5, 0.1667, 0.5167], ["C", 0.6667, 0.5, 0.5167], ["C", 0.8333, 0.8333, 0.5167], ["C", 0.6667, 1.0, 0.5167], ["C", 0.8333, 0.3333, 0.5167], ["C", 0.0, 0.6667, 0.5167], ["C", 0.0, 0.1667, 0.5167], ["Si", 0.1667, 0.5, 0.4764], ["Si", 0.3333, 0.8333, 0.4764], ["Si", 0.1667, 1.0, 0.4764], ["Si", 0.3333, 0.3333, 0.4764], ["Si", 0.5, 0.6667, 0.4764], ["Si", 0.5, 0.1667, 0.4764], ["Si", 0.6667, 0.5, 0.4764], ["Si", 0.8333, 0.8333, 0.4764], ["Si", 0.6667, 1.0, 0.4764], ["Si", 0.8333, 0.3333, 0.4764], ["Si", 0.0, 0.6667, 0.4764], ["Si", 0.0, 0.1667, 0.4764], ["C", 0.1667, 0.6667, 0.463], ["C", 0.3333, 0.0, 0.463], ["C", 0.1667, 0.1667, 0.463], ["C", 0.3333, 0.5, 0.463], ["C", 0.5, 0.8333, 0.463], ["C", 0.5, 0.3333, 0.463], ["C", 0.6667, 0.6667, 0.463], ["C", 0.8333, 0.0, 0.463], ["C", 0.6667, 0.1667, 0.463], ["C", 0.8333, 0.5, 0.463], ["C", 0.0, 0.8333, 0.463], ["C", 0.0, 0.3333, 0.463], ["Si", 0.1667, 0.6667, 0.4228], ["Si", 0.3333, 0.0, 0.4228], ["Si", 0.1667, 0.1667, 0.4228], ["Si", 0.3333, 0.5, 0.4228], ["Si", 0.5, 0.8333, 0.4228], ["Si", 0.5, 0.3333, 0.4228], ["Si", 0.6667, 0.6667, 0.4228], ["Si", 0.8333, 0.0, 0.4228], ["Si", 0.6667, 0.1667, 0.4228], ["Si", 0.8333, 0.5, 0.4228], ["Si", 0.0, 0.8333, 0.4228], ["Si", 0.0, 0.3333, 0.4228], ["C", 1.0, 0.5, 0.4095], ["C", 0.1667, 0.8333, 0.4095], ["C", 0.0, 0.0, 0.4095], ["C", 0.1667, 0.3333, 0.4095], ["C", 0.3333, 0.6667, 0.4095], ["C", 0.3333, 0.1667, 0.4095], ["C", 0.5, 0.5, 0.4095], ["C", 0.6667, 0.8333, 0.4095], ["C", 0.5, 1.0, 0.4095], ["C", 0.6667, 0.3333, 0.4095], ["C", 0.8333, 0.6667, 0.4095], ["C", 0.8333, 0.1667, 0.4095], ["Si", 1.0, 0.5, 0.3691], ["Si", 0.1667, 0.8333, 0.3691], ["Si", 0.0, 0.0, 0.3691], ["Si", 0.1667, 0.3333, 0.3691], ["Si", 0.3333, 0.6667, 0.3691], ["Si", 0.3333, 0.1667, 0.3691], ["Si", 0.5, 0.5, 0.3691], ["Si", 0.6667, 0.8333, 0.3691], ["Si", 0.5, 1.0, 0.3691], ["Si", 0.6667, 0.3333, 0.3691], ["Si", 0.8333, 0.6667, 0.3691], ["Si", 0.8333, 0.1667, 0.3691], ["C", 0.1667, 0.6667, 0.3557], ["C", 0.3333, 0.0, 0.3557], ["C", 0.1667, 0.1667, 0.3557], ["C", 0.3333, 0.5, 0.3557], ["C", 0.5, 0.8333, 0.3557], ["C", 0.5, 0.3333, 0.3557], ["C", 0.6667, 0.6667, 0.3557], ["C", 0.8333, 0.0, 0.3557], ["C", 0.6667, 0.1667, 0.3557], ["C", 0.8333, 0.5, 0.3557], ["C", 0.0, 0.8333, 0.3557], ["C", 0.0, 0.3333, 0.3557], ["H", 0.1667, 0.6667, 0.3329], ["H", 0.3333, 0.0, 0.3329], ["H", 0.1667, 0.1667, 0.3329], ["H", 0.3333, 0.5, 0.3329], ["H", 0.5, 0.8333, 0.3329], ["H", 0.5, 0.3333, 0.3329], ["H", 0.6667, 0.6667, 0.3329], ["H", 0.8333, 0.0, 0.3329], ["H", 0.6667, 0.1667, 0.3329], ["H", 0.8333, 0.5, 0.3329], ["H", 0.0, 0.8333, 0.3329], ["H", 0.0, 0.3333, 0.3329], ["Si", 0.9977, 0.4992, 0.9992], ["Si", 0.1644, 0.8332, 0.9998], ["Si", 0.0002, 0.0006, 0.999], ["Si", 0.1639, 0.3331, 0.9995], ["Si", 0.332, 0.6681, 0.9986], ["Si", 0.3278, 0.1673, 0.0], ["Si", 0.4994, 0.5013, 0.001], ["Si", 0.6624, 0.8339, 0.9998], ["Si", 0.4986, 0.9979, 0.0004], ["Si", 0.6659, 0.3326, 0.0013], ["Si", 0.8366, 0.6688, 0.0006], ["Si", 0.8317, 0.168, 0.0009], ["C", 0.1651, 0.6666, 0.0125], ["C", 0.3324, 0.0008, 0.0123], ["C", 0.1632, 0.1662, 0.0136], ["C", 0.3319, 0.5009, 0.0127], ["C", 0.4977, 0.833, 0.0137], ["C", 0.4983, 0.3327, 0.0133], ["C", 0.6682, 0.6687, 0.0131], ["C", 0.8327, 0.0, 0.0123], ["C", 0.6641, 0.1659, 0.014], ["C", 0.8316, 0.5003, 0.0134], ["C", 0.9997, 0.835, 0.0136], ["C", 0.9986, 0.3341, 0.0133], ["Si", 0.1665, 0.6664, 0.053], ["Si", 0.3331, 0.9999, 0.0532], ["Si", 0.1656, 0.1663, 0.0535], ["Si", 0.3327, 0.5002, 0.0532], ["Si", 0.4994, 0.8331, 0.0536], ["Si", 0.4995, 0.3329, 0.0537], ["Si", 0.6672, 0.6673, 0.0536], ["Si", 0.8336, 0.9999, 0.0532], ["Si", 0.666, 0.1663, 0.054], ["Si", 0.8331, 0.5001, 0.0537], ["Si", 0.9999, 0.8337, 0.0536], ["Si", 1.0, 0.3336, 0.0534], ["C", 0.1667, 0.5, 0.0669], ["C", 0.3333, 0.8333, 0.0669], ["C", 0.1667, 1.0, 0.0669], ["C", 0.3333, 0.3333, 0.0669], ["C", 0.5, 0.6667, 0.0669], ["C", 0.5, 0.1667, 0.0669], ["C", 0.6667, 0.5, 0.0669], ["C", 0.8333, 0.8333, 0.0669], ["C", 0.6667, 1.0, 0.0669], ["C", 0.8333, 0.3333, 0.0669], ["C", 0.0, 0.6667, 0.0669], ["C", 0.0, 0.1667, 0.0669], ["Si", 0.1667, 0.5, 0.1072], ["Si", 0.3333, 0.8333, 0.1072], ["Si", 0.1667, 1.0, 0.1072], ["Si", 0.3333, 0.3333, 0.1072], ["Si", 0.5, 0.6667, 0.1072], ["Si", 0.5, 0.1667, 0.1072], ["Si", 0.6667, 0.5, 0.1072], ["Si", 0.8333, 0.8333, 0.1072], ["Si", 0.6667, 1.0, 0.1072], ["Si", 0.8333, 0.3333, 0.1072], ["Si", 0.0, 0.6667, 0.1072], ["Si", 0.0, 0.1667, 0.1072], ["C", 0.1667, 0.6667, 0.1207], ["C", 0.3333, 0.0, 0.1207], ["C", 0.1667, 0.1667, 0.1207], ["C", 0.3333, 0.5, 0.1207], ["C", 0.5, 0.8333, 0.1207], ["C", 0.5, 0.3333, 0.1207], ["C", 0.6667, 0.6667, 0.1207], ["C", 0.8333, 0.0, 0.1207], ["C", 0.6667, 0.1667, 0.1207], ["C", 0.8333, 0.5, 0.1207], ["C", 0.0, 0.8333, 0.1207], ["C", 0.0, 0.3333, 0.1207], ["Si", 0.1667, 0.6667, 0.1609], ["Si", 0.3333, 0.0, 0.1609], ["Si", 0.1667, 0.1667, 0.1609], ["Si", 0.3333, 0.5, 0.1609], ["Si", 0.5, 0.8333, 0.1609], ["Si", 0.5, 0.3333, 0.1609], ["Si", 0.6667, 0.6667, 0.1609], ["Si", 0.8333, 0.0, 0.1609], ["Si", 0.6667, 0.1667, 0.1609], ["Si", 0.8333, 0.5, 0.1609], ["Si", 0.0, 0.8333, 0.1609], ["Si", 0.0, 0.3333, 0.1609], ["C", 1.0, 0.5, 0.1742], ["C", 0.1667, 0.8333, 0.1742], ["C", 0.0, 0.0, 0.1742], ["C", 0.1667, 0.3333, 0.1742], ["C", 0.3333, 0.6667, 0.1742], ["C", 0.3333, 0.1667, 0.1742], ["C", 0.5, 0.5, 0.1742], ["C", 0.6667, 0.8333, 0.1742], ["C", 0.5, 1.0, 0.1742], ["C", 0.6667, 0.3333, 0.1742], ["C", 0.8333, 0.6667, 0.1742], ["C", 0.8333, 0.1667, 0.1742], ["Si", 1.0, 0.5, 0.2145], ["Si", 0.1667, 0.8333, 0.2145], ["Si", 0.0, 0.0, 0.2145], ["Si", 0.1667, 0.3333, 0.2145], ["Si", 0.3333, 0.6667, 0.2145], ["Si", 0.3333, 0.1667, 0.2145], ["Si", 0.5, 0.5, 0.2145], ["Si", 0.6667, 0.8333, 0.2145], ["Si", 0.5, 1.0, 0.2145], ["Si", 0.6667, 0.3333, 0.2145], ["Si", 0.8333, 0.6667, 0.2145], ["Si", 0.8333, 0.1667, 0.2145], ["C", 0.1667, 0.6667, 0.2279], ["C", 0.3333, 0.0, 0.2279], ["C", 0.1667, 0.1667, 0.2279], ["C", 0.3333, 0.5, 0.2279], ["C", 0.5, 0.8333, 0.2279], ["C", 0.5, 0.3333, 0.2279], ["C", 0.6667, 0.6667, 0.2279], ["C", 0.8333, 0.0, 0.2279], ["C", 0.6667, 0.1667, 0.2279], ["C", 0.8333, 0.5, 0.2279], ["C", 0.0, 0.8333, 0.2279], ["C", 0.0, 0.3333, 0.2279], ["H", 0.1667, 0.6667, 0.2507], ["H", 0.3333, 0.0, 0.2507], ["H", 0.1667, 0.1667, 0.2507], ["H", 0.3333, 0.5, 0.2507], ["H", 0.5, 0.8333, 0.2507], ["H", 0.5, 0.3333, 0.2507], ["H", 0.6667, 0.6667, 0.2507], ["H", 0.8333, 0.0, 0.2507], ["H", 0.6667, 0.1667, 0.2507], ["H", 0.8333, 0.5, 0.2507], ["H", 0.0, 0.8333, 0.2507], ["H", 0.0, 0.3333, 0.2507], ["O", 0.285, 0.2434, 0.6885], ["O", 0.5025, 0.1664, 0.9206], ["O", 0.0295, 0.1697, 0.7234], ["Ta", 0.1584, 0.3036, 0.6973], ["O", 0.35, 0.7532, 0.8354], ["O", 0.477, 0.486, 0.6175], ["O", 0.0068, 0.198, 0.666], ["O", 0.1507, 0.839, 0.9652], ["O", 0.1609, 0.4642, 0.6727], ["O", 0.782, 0.9657, 0.8701], ["O", 0.7313, 0.9506, 0.7377], ["Ta", 0.7903, 0.5183, 0.6498], ["O", 0.1699, 0.779, 0.778], ["O", 0.4827, 0.1199, 0.6681], ["Ta", 0.8138, 0.3533, 0.7856], ["O", 0.3187, 0.5562, 0.786], ["Sc", 0.8733, 0.0042, 0.6474], ["Sc", 0.6711, 0.674, 0.9429], ["O", 0.3273, 0.16, 0.6182], ["O", 0.0001, 0.3842, 0.8057], ["O", 0.6638, 0.5976, 0.656], ["O", 0.5119, 0.0704, 0.7284], ["Sc", 0.3321, 0.4608, 0.8806], ["O", 0.0179, 0.6863, 0.917], ["Ta", 0.0242, 0.3669, 0.6448], ["Ta", 0.3267, 0.0157, 0.6401], ["O", 0.4472, 0.7901, 0.7506], ["O", 0.7925, 0.1764, 0.7677], ["O", 0.6646, 0.4887, 0.9201], ["Ta", 0.6673, 0.1582, 0.941], ["O", 0.981, 0.4943, 0.9651], ["O", 0.4305, 0.1896, 0.8678], ["Sc", 0.5771, 0.3928, 0.8815], ["O", 0.8453, 0.8048, 0.9154], ["O", 0.3203, 0.1802, 0.9653], ["Ta", 0.8863, 0.4471, 0.8427], ["O", 0.2325, 0.3793, 0.8425], ["O", 0.6102, 0.6237, 0.7298], ["Ta", 0.254, 0.7361, 0.8684], ["O", 0.6714, 0.0216, 0.9159], ["Sc", 0.4701, 0.8107, 0.9352], ["O", 0.7077, 0.2794, 0.8172], ["Ta", 0.0213, 0.8383, 0.9363], ["O", 0.6479, 0.8236, 0.965], ["O", 0.1197, 0.226, 0.7845], ["O", 0.5602, 0.7145, 0.9131], ["Sc", 0.3454, 0.7783, 0.7913], ["O", 0.703, 0.002, 0.6703], ["O", 0.1974, 0.8489, 0.6183], ["Ta", 0.3351, 0.039, 0.8929], ["O", 0.9999, 0.9952, 0.6184], ["O", 0.8378, 0.1646, 0.6198], ["Sc", 0.1519, 0.1909, 0.9374], ["O", 0.5138, 0.5038, 0.9662], ["O", 0.877, 0.2737, 0.8602], ["Ta", 0.0611, 0.8343, 0.755], ["O", 0.7052, 0.443, 0.6902], ["O", 0.8085, 0.2998, 0.9151], ["O", 0.4973, 0.0138, 0.6195], ["O", 0.8956, 0.5388, 0.8071], ["Sc", 0.7001, 0.7603, 0.8829], ["Sc", 0.8653, 0.4989, 0.9343], ["Sc", 0.687, 0.8506, 0.6985], ["O", 0.8436, 0.3473, 0.6609], ["O", 0.0013, 0.4949, 0.6178], ["O", 0.0094, 0.9968, 0.9634], ["O", 0.2856, 0.6094, 0.8916], ["O", 0.5107, 0.9783, 0.7895], ["O", 0.3408, 0.6823, 0.9642], ["O", 0.6636, 0.3237, 0.9652], ["Sc", 0.6714, 0.1496, 0.6502], ["O", 0.2084, 0.9637, 0.6724], ["Sc", 0.015, 0.82, 0.6905], ["O", 0.2141, 0.8972, 0.8659], ["Sc", 0.4168, 0.5913, 0.745], ["O", 0.0662, 0.5878, 0.8574], ["O", 0.5035, 0.7022, 0.6775], ["Ta", 0.1768, 0.3869, 0.8056], ["O", 0.7419, 0.4219, 0.7566], ["O", 0.8111, 0.1669, 0.9663], ["O", 0.3841, 0.8875, 0.9004], ["O", 0.1564, 0.3235, 0.9652], ["Sc", 0.4849, 0.3324, 0.9425], ["Sc", 0.3708, 0.1218, 0.7051], ["O", 0.8499, 0.6778, 0.9644], ["O", 0.0124, 0.1838, 0.9059], ["Ta", 0.5296, 0.6556, 0.6408], ["Ta", 0.8413, 0.1394, 0.8894], ["O", 0.1479, 0.3432, 0.6174], ["O", 0.6795, 0.3457, 0.6204], ["O", 0.6754, 0.8254, 0.6199], ["O", 0.87, 0.8795, 0.6814], ["O", 0.9689, 0.9236, 0.7711], ["O", 0.961, 0.6502, 0.6672], ["O", 0.5403, 0.5486, 0.8687], ["O", 0.1691, 0.0097, 0.9159], ["O", 0.2555, 0.4524, 0.7247], ["Ta", 0.6556, 0.4727, 0.7256], ["Ta", 0.5911, 0.0002, 0.7534], ["O", 0.929, 0.7002, 0.7291], ["O", 0.3457, 0.3276, 0.9115], ["O", 0.7713, 0.4861, 0.865], ["O", 0.181, 0.9599, 0.7272], ["O", 0.5104, 0.9982, 0.9647], ["Sc", 0.9363, 0.0871, 0.7586], ["O", 0.8426, 0.6461, 0.6172], ["O", 0.3758, 0.6691, 0.6192], ["O", 0.4785, 0.3145, 0.7292]]}, "definitions": "The barrier for holes is the channel's valence edge less the insulator's, and that for electrons is the insulator's conduction edge less the channel's. By our own rule, the glass's valence edge passes over one filled level for every 20 anions, which in oxides usually puts it 0.2 to 0.7 eV under the highest, and with nitrogen can put it further. Its conduction edge passes over up to as many empty levels that are spread over fewer than ten atoms.", "run_times": ["r²SCAN and HSE06 on the channel's crystal (8 atoms): 8 s on 16 vCPUs (Intel Xeon).", "melt, quench and vibrations of the glass with PET-MAD, 6 runs (102 atoms): 1,487 to 1,581 s each on 4 vCPUs (AMD EPYC).", "r²SCAN relaxation of the glass in the DFT code, 6 runs (102 atoms): 207 to 460 s each on 16 vCPUs (AMD EPYC).", "levels of the glass in the DFT code, once with HSE06 and twice with dielectric-dependent PBE0, 6 runs (102 atoms): 228 to 411 s each on 16 vCPUs (AMD EPYC).", "melt and quench of the insulator on the channel with PET-MAD, 10 runs (276 atoms): 1,084 to 2,004 s each on 16 vCPUs (AMD EPYC).", "r²SCAN relaxation of the stack in the DFT code, 10 runs (372 atoms): 209 to 361 s each on 16 vCPUs (AMD EPYC)."]}